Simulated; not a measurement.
{"formula": "Ba4AuSe3", "space_group": "Pm-3m", "property": "magnetic ground state among collinear orders", "method": {"name": "r²SCAN+rVV10", "program": "dft", "known_error": "On metals with no moment on V to Ni or in an f shell in our tests, it told rightly whether a magnet has a net moment or is an antiferromagnet in 4 of 7, gave moments to 7 of 18 that have no magnetic order, and made weak magnets' moments several times too large. Its competing phases and elements may have used any of our builds. Put on one zero, their energies agreed within 0.13 meV per atom in nine of ten, but about one magnetic run in fifty ended in another state."}, "notes": ["The moments are spins alone, and a site's is that within a sphere whose radius is about 0.4 of its atom's shortest bond.", "A label such as Ba2 counts that element's sites, in the structure's order.", "The values with spin–orbit coupling rest on a further run, with no atom moved and the spins started along c. All the others leave it out.", "The polarisation is averaged over about 0.1 eV.", "r²SCAN+rVV10 can give a metal moments that are too large, or that the real one lacks, and can choose the wrong order."], "caution": "Some of these results are doubtful; see the notes after them.", "structure": {"cell": {"a": 6.616}, "sites": [["Ba", "1a", 0, 0, 0], ["Ba", "3c", 0, 0.5, 0.5], ["Au", "1b", 0.5, 0.5, 0.5], ["Se", "3d", 0.5, 0, 0]], "relaxed_in": "r²SCAN+rVV10", "starting_structure": "a calculated one from the Alexandria database"}, "values": {"magnetic_order": "ferromagnetic", "kind_of_order_is_decided_in_this_method": false, "net_moment_μB_per_formula_unit": 1.0, "magnetisation_T": 0.04, "site_moments_μB": {"Ba2": 0.07, "Au": 0.13}, "spin_polarisation_at_fermi_level_percent": 95, "whole_band_gap_of_the_insulating_spin_eV": 2.52, "with_spin_orbit": {"net_spin_moment_μB_per_formula_unit": 0.66}, "without_it_on_the_same_k_points": {"net_spin_moment_μB_per_formula_unit": 1.0}, "list_of_orders": [{"order": "parallel spins", "energy_meV_per_magnetic_atom": 0}, {"order": "no moments", "energy_meV_per_magnetic_atom": 42}]}, "ground_state": {"method": "r²SCAN+rVV10", "program": "dft", "energy_above_hull_meV_per_atom": 90}, "notes_on_the_results": {"notes": ["A rougher run with slight opposed spins ended close enough in energy to parallel spins that those may not be the lowest, so the kind of order isn't decided.", "By their coarse meshes of k-points, the list's energies can be several meV off.", "This is the lowest state found from four collinear starts. The list's distances and energies, per Au, are from rougher runs with fewer k-points, on the structure relaxed from parallel spins. With the two compared states relaxed and with the full k-points, the best other state lies 46 meV per Au higher. Most of the moment lies outside the spheres of the atoms that count as magnetic, so these energies aren't couplings between those atoms' spins. One rougher run, whose opposed spins are slight within the atomic spheres, ended 20 meV per Au above parallel spins, and isn't counted among the other states. So parallel spins may lead by less or not at all.", "It is a half-metal, with its gap in the minority spin."]}}